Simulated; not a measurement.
{"kind": "the pinning of a ferroelectric domain wall by a point defect", "material": "HfO₂", "phase": "the polar orthorhombic phase (Pca2₁), with its long axis a, its polar and spacer layers of oxygen stacked along b, and its polar axis c. Its non-polar parent is taken as the cubic fluorite", "condition": "on its own relaxed lattice", "wall": "180° wall on (100), with the tetragonal pattern reversed and the polar layers in register", "domains": "B is A under the operation (a,b,−c) about a cation's site of the cubic fluorite. The tetragonal pattern is the oxygen columns' alternating shift along a.", "route": "As the wall moves, the threefold oxygens pass through the cations' plane, into the next tetrahedron along c.", "defect": "Gd in place of Hf paired with a vacancy of O, with a charge of +1", "site": "at (0, 0, 0) and (0.25, −0.25, 0.25) of the non-polar parent's cell. The oxygen's site has 3 cation neighbours in A and 3 in B", "method": "Plane-wave PAW DFT at 0 K, with no applied field and no zero-point energy, in our DFT code, whose builds are named with the runs below. The main method is r²SCAN+rVV10, on whose forces the structures were relaxed. The periodic cell has 192 sites and two walls, and is 42 Å long. Its vectors are held at the clean cell's, midway through a step. The defect repeats every 7.1 Å along the wall, one to 51 Å², and every energy is for that area. A uniform background balances its charge, with no correction. Its images make a charged sheet, whose field can attract a wall that is more polarisable than a domain. One wall was put at 6 places, 2.6 Å apart. At each, the defect began on its own site, wherever the switching had carried that, and its diffusion wasn't searched. Deep in a domain the defect lies 11.1 Å or more from either wall. Each time DFT relaxed it, the learned potential PET-MAD then relaxed 11 shaken copies, and DFT tried the lowest other forms that it found, and those from the wall's other places, if any. PET-MAD also relaxed up to 28 starts each time with one nearby oxygen moved by about 1 Å. DFT tried up to three low forms from those, and any like forms from the other places, short of a hop, which lowered none of the structures. Switching carries one part of the defect along, and a wall that leaves it behind wasn't calculated. A wall's stated distance leaves out any slide or lean of under a fifth of a step. At its lowest place, the host's moves and any empty site count from a clean cell whose wall lies only about there, which can shift them by 0.1 Å or more. A climbing elastic band joins each place to the next. It began on the clean wall's path, and on another too where PET-MAD found a lower one from other orders of the moving rows. The values in r²SCAN, PBEsol, LDA and HSE06 are single points on the main method's structures, stretched to each one's own lattice, which tend to agree better than separate relaxations would. Our DFT code's energies are on a shifted 2×2×1 k-mesh, at a cutoff of 540 eV (510 in HSE06). Its search for lower electronic states was on for each of those points, which were closed shells, without spin. Gd's 4f shell is held in the core, as in a 3+ ion.", "numerical_checks": "For 55 cases in AlN, GaN and ZnO, a cell of 1.5 or 2 times the area, with longer columns, changed 54 bindings by 0.012 eV on average (7% of their mean size, and 0.15 eV at most, though some under 0.04 eV rose by half or more), and one by 0.22 eV, or 46% (GaN's N vacancy with a charge of +3, which took another form in the wider cell). But the barrier through the defect, less the clean wall's, fell in 46 of the 47 that have one, on average by about 100% of its mean size, and in nine enough to change its sign. For three defects in PbTiO₃, at 2.25 times the area, those two changes were 27% and 87%. For six at HfO₂'s Pbca wall, at twice the area, they were 7% and 104%, and for a charged vacancy the second changed sign. At another of HfO₂'s (010) walls three bindings fell by 8 to 38%, most for a charged vacancy that had held the wall partway through a step. So barriers, and such bindings, hold only for the cell that is named. Other walls of fluorites, and the niobates, hadn't been compared so. In 16 cases VASP's bindings on the same structures differed by 4% on average. Three times as many shaken copies changed none of 15 defects in AlN, HfO₂ and PbTiO₃ by over 1 meV, but shakes can miss a lower form altogether. Only fluorites can have had such starts, and the method says if they did. ", "series": ["The 180° wall on (100), with the tetragonal pattern reversed and the polar layers in register, moving so that the threefold oxygens pass through the cations' plane, into the next tetrahedron along c, in HfO₂, on its own relaxed lattice, with a defect at (0, 0, 0) and (0.25, −0.25, 0.25) of the non-polar parent's cell, in a supercell of 192 sites, changing the defect", "The 180° wall on (100), with the tetragonal pattern reversed and the polar layers in register, moving so that the threefold oxygens pass through the cations' plane, into the next tetrahedron along c, with Gd in place of a cation paired with a vacancy of O, with a charge of +1, at (0, 0, 0) and (0.25, −0.25, 0.25) of the non-polar parent's cell, in a supercell of 192 sites, changing the crystal"], "lab_check": "No measured wall energy, barrier or binding energy was found for HfO₂ or ZrO₂, so these values are unchecked. Of the first twelve 180° walls calculated in Hf₀.₅Zr₀.₅O₂, the main method's lowest is the one that is locally Pbca, which is the one that has been imaged (PMC8814215). That is a weak test, since earlier calculations agree. A preprint's line scans find more La at two of HfO₂'s walls than in the domains (arXiv:2603.15041), and our mark, set beforehand, was that La paired with a vacancy binds by over 0.05 eV at more than half of the walls. It does so at four of the six that were calculated, one of them by only 0.07 eV, and the other two give no binding, since the vacancy hops. That too is weak, as it tests only a sign, and our rule for telling a hop was settled after those runs.", "doubts": ["Some of these results are doubtful; see the notes after them."], "frame": "The wall lies in the xy plane, with the domain A above it and B below, and a step moves it upwards, so that B grows. From the non-polar parent, A's cations are shifted against its anions towards +x, and B's towards −x, and at a 90° wall both towards +z as well. A row is a line of atoms along x.", "meanings": "The binding energy is how far the lowest of the wall's places lies below the defect deep in the domain that it prefers. It's about zero or negative for a defect that repels the wall. It's counted from the named site, and another may be far lower even in a domain.", "binding_energy_eV": {"r²SCAN+rVV10": 1.382, "r²SCAN": 1.432, "PBEsol": 1.294, "LDA": 1.278, "HSE06": 1.498}, "energy_deep_in_B_less_that_deep_in_A_eV": {"r²SCAN+rVV10": 0.014, "r²SCAN": 0.014, "PBEsol": 0.015, "LDA": 0.015, "HSE06": 0.016}, "clean_wall's_barrier_eV": {"r²SCAN+rVV10": 0.097, "r²SCAN": 0.09, "PBEsol": 0.103, "LDA": 0.124, "HSE06": 0.097}, "agreement": "The methods agree on the sign of the defect's binding energy to the wall, and span 15% of the largest value.", "as_the_wall_passes": {"states": ["defect deep in A", "wall 7.2 Å below the pair's middle", "top of band 1", "wall 4.6 Å below the pair's middle", "top of band 2", "wall 1.1 Å above the pair's middle", "top of band 3", "wall 4.2 Å above the pair's middle, after a hop", "defect deep in B"], "energies_eV": {"r²SCAN+rVV10": [0.0, 0.014, 0.124, 0.011, 0.109, -1.382, -0.077, -1.05, 0.014], "r²SCAN": [0.0, 0.014, 0.112, 0.01, 0.102, -1.432, -0.125, -1.113, 0.014], "PBEsol": [0.0, 0.013, 0.122, 0.011, 0.121, -1.294, -0.095, -0.983, 0.015], "LDA": [0.0, 0.014, 0.145, 0.014, 0.146, -1.278, -0.056, -0.935, 0.015], "HSE06": [0.0, 0.015, 0.118, 0.012, 0.117, -1.498, -0.143, -1.157, 0.016]}}, "in_r²SCAN+rVV10": {"clean_wall_energy_mJ_per_m2": 268, "single_domain": {"lattice_Å": {"a": 5.231, "b": 5.018, "c": 5.043}, "change_of_polarisation_as_the_wall_passes_by_Berry_phases_µC_per_cm2": 136.1}, "deep_in_A": {"Gd in place of Hf": {"distances_to_the_nearest_counter_ions_Å": [2.13, 2.14, 2.3, 2.31, 2.31, 2.35, 2.97, 3.36], "Bader_charge": 2.17}, "a vacancy of O": {"distances_of_the_nearest_counter_ions_from_the_empty_site_Å": [2.24, 2.31, 2.31, 3.27]}, "from_the_first_part_to_the_second_Å": [0.78, 0.96, 1.95], "furthest_move_of_a_host_atom": "O, by 0.25 Å"}, "deep_in_B": {"Gd in place of Hf": {"distances_to_the_nearest_counter_ions_Å": [2.13, 2.14, 2.3, 2.31, 2.31, 2.35, 2.97, 3.36], "Bader_charge": 2.17}, "a vacancy of O": {"distances_of_the_nearest_counter_ions_from_the_empty_site_Å": [2.24, 2.31, 2.31, 3.27]}, "from_the_first_part_to_the_second_Å": [-0.79, 0.96, 1.95], "furthest_move_of_a_host_atom": "O, by 0.24 Å"}, "at_the_lowest_of_the_wall's_places": {"Gd in place of Hf": {"distances_to_the_nearest_counter_ions_Å": [2.16, 2.18, 2.28, 2.28, 2.32, 2.44, 2.86, 3.05], "Bader_charge": 2.19}, "a vacancy of O": {"distances_of_the_nearest_counter_ions_from_the_empty_site_Å": [2.18, 2.18, 2.53, 2.99]}, "from_the_first_part_to_the_second_Å": [0.21, 0.84, 2.0], "furthest_move_of_a_host_atom": "O, by 0.68 Å"}}, "from_the_last_filled_level_to_the_first_empty_one_on_the_k-mesh_deep_in_A_deep_in_B_and_at_the_lowest_place_eV": {"about": "The charged sheet bends the bands across this cell, which can narrow these by 1 eV or more, and in a squat cell its images can widen them. So they're neither the crystal's gap nor a lone defect's level.", "r²SCAN+rVV10": [2.57, 2.78, 3.8], "HSE06": [3.6, 3.79, 4.82], "with_the_walls_and_no_defect": {"r²SCAN+rVV10": 4.75, "HSE06": 5.88}}, "structure_in_r²SCAN+rVV10": {"about": "The atoms within 3.9 Å of the first-named part of the defect at the lowest of the wall's places, in Å from it.", "atoms": ["Gd 0.000 0.000 0.000", "O -0.533 2.013 -0.570", "O 1.351 -1.023 -1.366", "O -1.298 -1.255 1.395", "O -1.280 -1.125 -1.517", "O 1.794 1.088 0.991", "O 1.329 -1.556 1.325", "O -2.699 0.825 0.493", "O 1.838 1.617 -1.817", "O -0.626 -3.269 -0.506", "O -0.611 0.960 -3.238", "Hf -2.505 -2.351 -0.191", "Hf 0.075 -2.347 -2.527", "Hf 2.604 -2.293 -0.229", "Hf 2.532 -0.039 2.460", "Hf -2.638 0.027 2.402", "Hf -0.027 -2.327 2.727", "Hf -2.439 2.725 -0.229", "Hf 0.040 2.723 -2.466", "Hf 2.538 2.667 -0.191", "Hf -2.468 -0.018 -2.858", "Hf 2.556 -0.014 -2.844", "O -1.715 1.713 3.019"]}, "notes_on_the_results": {"doubts": ["In 1 of the 9 states, which are marked below, an atom has entered the vacancy's cage of counter-ions or gone over halfway to its site, or lies over 1.8 Å off the clean wall's path. Their energies include that hop, so no binding, barrier or difference between the domains is given that would rest on them.", "At 3 of its places the flat wall was no minimum, and all or part of it moved with no barrier."]}, "run_times": ["r²SCAN+rVV10 relaxation of the unit cell in our DFT code, with starts or steps proposed by the learned potential PET-MAD, and its Berry phases (12 atoms): 73 s on 8 vCPUs (AMD EPYC).", "r²SCAN+rVV10 relaxations and elastic bands of a clean wall in our DFT code, with starts or steps proposed by the learned potential PET-MAD (96 atoms): 1,931 s on 8 vCPUs (AMD EPYC).", "r²SCAN+rVV10 single points in our DFT code, with a search for lower electronic states (96 atoms): 954 s on 8 vCPUs (AMD EPYC).", "r²SCAN+rVV10 relaxations and elastic bands of the clean wall in the defect's cell, in our DFT code, with starts or steps proposed by the learned potential PET-MAD (192 atoms): 2,864 s on 32 vCPUs (AMD EPYC).", "r²SCAN+rVV10 relaxations of the defect with the wall at one place, in our DFT code, with starts or steps proposed by the learned potential PET-MAD, 8 runs (191 atoms): 444 to 1,146 s each on 16 vCPUs (AMD EPYC, Intel Xeon).", "r²SCAN+rVV10 relaxations in our DFT code, where the defect's forms at the wall's places differed, from each other's (191 atoms): 2,592 s on 16 vCPUs (AMD EPYC).", "a search by the learned potential PET-MAD for forms of the defect with one anion moved far, and r²SCAN+rVV10 relaxations in our DFT code of any low ones, 8 runs (191 atoms): 254 to 1,098 s each on 16 vCPUs (AMD EPYC, Intel Xeon).", "r²SCAN+rVV10 elastic bands of one step of the wall, in our DFT code, with starts or steps proposed by the learned potential PET-MAD, 3 runs (191 atoms): 2,250 to 5,899 s each on 16 vCPUs (AMD EPYC, Intel Xeon).", "r²SCAN+rVV10 single points in our DFT code, with a search for lower electronic states, 2 runs (191 to 192 atoms): 1,357 to 5,563 s each on 16 vCPUs (AMD EPYC, Intel Xeon).", "r²SCAN relaxation of the unit cell in our DFT code, with starts or steps proposed by the learned potential PET-MAD, and its Berry phases (12 atoms): 61 s on 8 vCPUs (AMD EPYC).", "r²SCAN single points in our DFT code, with a search for lower electronic states, 2 runs (191 to 192 atoms): 1,471 to 2,532 s each on 16 vCPUs (AMD EPYC, Intel Xeon).", "PBEsol relaxation of the unit cell in our DFT code, with starts or steps proposed by the learned potential PET-MAD, and its Berry phases (12 atoms): 63 s on 8 vCPUs (AMD EPYC).", "PBEsol single points in our DFT code, with a search for lower electronic states, 2 runs (191 to 192 atoms): 311 to 4,210 s each on 16 vCPUs (AMD EPYC, Intel Xeon).", "LDA relaxation of the unit cell in our DFT code, with starts or steps proposed by the learned potential PET-MAD, and its Berry phases (12 atoms): 55 s on 8 vCPUs (AMD EPYC).", "LDA single points in our DFT code, with a search for lower electronic states, 2 runs (191 to 192 atoms): 309 to 3,857 s each on 16 vCPUs (AMD EPYC, Intel Xeon).", "HSE06 relaxation of the unit cell in our DFT code, with starts or steps proposed by the learned potential PET-MAD (12 atoms): 63 s on 8 vCPUs (AMD EPYC).", "HSE06 single points in our DFT code, with a search for lower electronic states (192 atoms): 183 s on one H200.", "HSE06 single points in our DFT code, with a search for lower electronic states (191 atoms): 266 s on one H100."]}